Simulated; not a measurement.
{"formula": "SnS", "space_group": "Cmcm", "property": "point defect", "of": {"defect": "In on Sn's site"}, "method": {"name": "DD-RSH-CAM supercell at one k-point, with the atoms held where r²SCAN+rVV10 left them after a search in PBEsol, and corrected for its size", "program": "VASP 6.6.1, with our DFT code for the band gap and the permittivities, and pydefect 0.10.1 for the correction", "known_error": "Seventeen donors' levels were 0.19 eV from measured ones on average, but the six deeper than 0.1 eV were 0.4 off and the worst 1.7."}, "notes": ["Charges from +1 to −1 were calculated, in a supercell of 48 atoms whose images lie 11.6 Å apart. There, at one mean-value k-point, away from Γ, VASP relaxed seven defect structures with PBEsol, and then, with r²SCAN+rVV10, the best at each charge that the defect held. A relaxation stops, often at its first step in the second functional, once it is predicted to gain under 4 meV more in the first or 8 meV in the second, and that gain is counted. One that runs out of steps may have up to 50 meV left. The size correction (after Kumagai and Oba) uses a static permittivity taken as 20 to over 200 by axis. In our DFT code's perturbation theory with r²SCAN a polar vibration is imaginary, at 97i cm⁻¹, so the crystal has no static permittivity of its own, and that vibration is taken as real and very soft.", "Only the nearest neighbours are listed, so longer bonds may be left out.", "The remaining notes are on the crystal's structure and ground state.", "A real form can lie above another if it is made at high pressure or temperature. DFT can also misrank two forms, as r²SCAN puts rutile above anatase, and hcp Co above bcc."], "caution": "Some of these results are doubtful; see the notes after them.", "values": {"host_band_gap_eV": 0.42}, "structure": {"cell": {"a": 4.062, "b": 11.565, "c": 4.063}, "sites": [["Sn", "4c", 0, 0.1251, 0.25], ["S", "4c", 0, 0.3476, 0.25]], "relaxed_in": "r²SCAN+rVV10", "starting_structure": "a calculated one from the Materials Project"}, "ground_state": {"method": "r²SCAN+rVV10", "program": "our DFT code", "energy_above_hull_meV_per_atom": 23, "magnetic_order": "none"}, "notes_on_the_results": {"notes": ["By its imaginary polar vibration the perfect crystal would distort at 0 K, and these numbers are for the undistorted form.", "VASP then ran DD-RSH-CAM on three of the defect's structures and on the perfect cell, with the atoms held. Those are the states that were stable in r²SCAN or might become so, and the hybrid hasn't tested any other charge. The valence-band top is the perfect cell's highest level, moved by r²SCAN's step from its k-point to the true top, and the gap of 0.4 eV is DD-RSH-CAM's by our DFT code. These values leave out spin–orbit coupling, which narrows the ground state's gap by 0.02 eV. DD-RSH-CAM's share of exact exchange falls from 100% at short range to 6% at long range, which is the inverse of the crystal's electronic permittivity, and is half way between at 0.4 Å.", "A carrier is widely spread in the hybrid. In so small a cell its exchange with itself and the size correction then make its level too deep, so that isn't settled. In our tests such acceptors came out 0.15 to 0.35 eV deeper than measured.", "As the Fermi level rises through the gap, the defect's charge goes from +1 to 0, then −1. (+1/0) isn't settled, and came out 0.12 eV above the valence-band top and 0.30 eV below the conduction-band bottom. (0/−1) isn't settled, and came out 0.15 eV above the valence-band top and 0.27 eV below the conduction-band bottom.", "Counting from the valence-band top, the study from r²SCAN+rVV10's energies, in HSE06's gap of 0.6 eV, has (+1/−1) at 0.15 eV. That puts (+1/−1) 0.42 eV below HSE06's conduction-band bottom.", "At a charge of −1, it has 5 S at 2.77 to 3.18 Å and 2 Sn at 3.31 Å, where Sn had 5 S at 2.57 to 2.89 Å. At a charge of 0, with one unpaired electron, it has 5 S at 2.66 to 3.12 Å, where Sn had 5 S at 2.57 to 2.89 Å. At a charge of +1, it has 5 S at 2.48 to 2.70 Å, where Sn had 5 S at 2.57 to 2.89 Å, and lies 0.6 Å off the site.", "At a charge of 0 a carrier has a wide orbital, which in so small a cell gains up to 0.11 eV too much by exchange with itself, so it may be bound that much less.", "The remaining notes are on the crystal's structure and ground state.", "The crystal lies 23 meV per atom above another structure of this formula, a measured one (COD 8104281) in space group Pnma.", "In r²SCAN+rVV10, a gap as narrow as this crystal's is often half the real one, or less."]}, "run_times": {"this_property": ["Our DFT code, r²SCAN DFPT permittivity and Born charges with their ground state (4 atoms, 240 k-points, 750-point k-mesh for the density and further k-points of its own for the field's response): 65 s on 4 vCPUs (AMD EPYC).", "Our DFT code, RPA@r²SCAN dielectric matrix at one q-point with its ground state (4 atoms, 6 k-points, 857 empty bands, 150 eV screening cutoff): 9 s on 4 vCPUs (AMD EPYC).", "Our DFT code, DD-RSH-CAM single point (4 atoms, 300 k-points): 44 s on 16 vCPUs (AMD EPYC).", "Our DFT code, DD-RSH-CAM's screened stand-in single point with band energies, 3 runs (4 atoms, 300 k-points): from 86 s (bands at 6 k-points) to 90 s (bands at 7 k-points) on 16 vCPUs (AMD EPYC), summing to 4.4 min.", "Our DFT code, r²SCAN single point, 2 runs (4 atoms): 3 s (120 k-points) and 7 s (400 k-points) on 4 vCPUs (AMD EPYC).", "Our DFT code, r²SCAN single point with band energies, 5 runs (4 atoms): from 5 s (240 k-points, bands at 10 k-points) to 8 s (240 k-points, bands at 239 k-points) on 4 vCPUs (AMD EPYC), summing to 30 s.", "Our DFT code, HSE06 single point with band energies (4 atoms, 300 k-points, bands at 5 k-points): 54 s on 16 vCPUs (Intel Xeon).", "Our DFT code, r²SCAN DFPT Γ-point phonons, permittivity and Born charges with their ground state (4 atoms, 240 k-points, 750-point k-mesh for the density and further k-points of its own for the field's response): 36 s on 16 vCPUs (AMD EPYC).", "pydefect, finite-size charge corrections, 8 runs: 2 to 3 s each on 4 vCPUs (AMD EPYC), summing to 23 s.", "Its runs, timed or not, include those on the perfect crystal, and the semilocal search for the defect's structures."]}}